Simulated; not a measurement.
{"series": "Ions by the loss of X from Si(OEt)X2, in the gas", "what_changes": "the ligand X", "about": "These values are gathered from the members' own records, and the series may have further members that aren't given here. A pair of members is compared in the methods that have both. The methods disagree on it if two put it in opposite orders, each by more than any stated margin, and it's otherwise too close to tell if one is within that margin. Signs are counted likewise. A percentage is null where the mean size is within the margin. Agreement between methods doesn't show that they're right.", "quantities": [{"quantity": "the threshold at 0 K of dissociative attachment, with the electron on what is lost, in eV", "methods_and_checks": ["A threshold is the least energy that an electron has to bring for the parts at rest, with no barrier or resonance calculated, and a negative one means that the step gives out energy. Single points in PySCF, in a triple-zeta basis with diffuse functions (quadruple zeta for CCSD(T)), on ωB97X-D3(BJ) structures, with a shared spin–orbit shift and, unless the value is vertical, zero-point energy. A member may never have been made. Each ion has the lowest form that any start reached. Other isomers weren't searched for, and may lie lower. Thresholds of attachment aren't checked against measurements."], "members": [{"member": "e⁻ + SiH2(OEt) → SiH(OEt) + H⁻ (X = H)", "ωB97M-V": 1.41, "PBE0-D3(BJ)": 1.8, "r²SCAN-D4": 1.87, "B2GP-PLYP-D3(BJ)": 1.8, "CCSD(T)": 1.56}, {"member": "e⁻ + SiMe2(OEt) → SiMe(OEt) + CH3⁻ (X = Me)", "ωB97M-V": 2.02, "PBE0-D3(BJ)": 2.4, "r²SCAN-D4": 2.42, "B2GP-PLYP-D3(BJ)": 2.23, "CCSD(T)": 2.1}, {"member": "e⁻ + SiF2(OEt) → SiF(OEt) + F⁻ (X = F)", "ωB97M-V": 0.96, "PBE0-D3(BJ)": 1.29, "r²SCAN-D4": 1.48, "B2GP-PLYP-D3(BJ)": 1.15, "CCSD(T)": 1.15}, {"member": "e⁻ + SiCl2(OEt) → SiCl(OEt) + Cl⁻ (X = Cl)", "ωB97M-V": -1.03, "PBE0-D3(BJ)": -0.67, "r²SCAN-D4": -0.57, "B2GP-PLYP-D3(BJ)": -0.83, "CCSD(T)": -0.9}, {"member": "e⁻ + Si(NMe2)2(OEt) → Si(NMe2)(OEt) + NMe2⁻ (X = NMe2, dimethylamido)", "ωB97M-V": 1.26, "PBE0-D3(BJ)": 1.51, "r²SCAN-D4": 1.5, "B2GP-PLYP-D3(BJ)": 1.43}, {"member": "e⁻ + Si(OH)2(OEt) → Si(OH)(OEt) + OH⁻ (X = OH, hydroxo)", "ωB97M-V": 1.51, "PBE0-D3(BJ)": 1.85, "r²SCAN-D4": 1.96, "B2GP-PLYP-D3(BJ)": 1.66, "CCSD(T)": 1.6}, {"member": "e⁻ + Si(OMe)2(OEt) → Si(OMe)(OEt) + OCH3⁻ (X = OMe, methoxo)", "ωB97M-V": 1.15, "PBE0-D3(BJ)": 1.4, "r²SCAN-D4": 1.51, "B2GP-PLYP-D3(BJ)": 1.36, "CCSD(T)": 1.31}], "agreement": {"margin": 0.05, "all methods": {"on_each_member's_sign": {"agree": 7, "disagree": 0}, "on_each_pair's_order": {"agree": 17, "disagree": 1, "too_close_to_tell": 3}}, "PBE0-D3(BJ) against ωB97M-V": {"on_each_member's_sign": {"agree": 7, "disagree": 0}, "on_each_pair's_order": {"agree": 20, "disagree": 0, "too_close_to_tell": 1}, "mean_difference": 0.329, "mean_absolute_difference_as_percent_of_the_mean_size": 24.6, "mean_absolute_difference_in_changes_between_members_as_percent_of_their_mean_size": 6.8}, "r²SCAN-D4 against ωB97M-V": {"on_each_member's_sign": {"agree": 7, "disagree": 0}, "on_each_pair's_order": {"agree": 18, "disagree": 0, "too_close_to_tell": 3}, "mean_difference": 0.413, "mean_absolute_difference_as_percent_of_the_mean_size": 30.9, "mean_absolute_difference_in_changes_between_members_as_percent_of_their_mean_size": 10.5}, "B2GP-PLYP-D3(BJ) against ωB97M-V": {"on_each_member's_sign": {"agree": 7, "disagree": 0}, "on_each_pair's_order": {"agree": 20, "disagree": 1}, "mean_difference": 0.217, "mean_absolute_difference_as_percent_of_the_mean_size": 16.3, "mean_absolute_difference_in_changes_between_members_as_percent_of_their_mean_size": 7.8}, "CCSD(T) against ωB97M-V": {"on_each_member's_sign": {"agree": 6, "disagree": 0}, "on_each_pair's_order": {"agree": 14, "disagree": 0, "too_close_to_tell": 1}, "mean_difference": 0.133, "mean_absolute_difference_as_percent_of_the_mean_size": 9.9, "mean_absolute_difference_in_changes_between_members_as_percent_of_their_mean_size": 4.5}}}, {"quantity": "the threshold at 0 K of dissociative ionisation, in eV", "methods_and_checks": ["A threshold is the least energy that an electron has to bring for the parts at rest, with no barrier or resonance calculated, and a negative one means that the step gives out energy. Single points in PySCF, in a triple-zeta basis with diffuse functions (quadruple zeta for CCSD(T)), on ωB97X-D3(BJ) structures, with a shared spin–orbit shift and, unless the value is vertical, zero-point energy. A member may never have been made. Each ion has the lowest form that any start reached. Other isomers weren't searched for, and may lie lower. The check that follows covers only the members that are marked as within it. On 16 measured thresholds of dissociative ionisation (of halomethanes, three hydrides and three carbonyls), ωB97M-V is off by a mean of 0.25 eV (2.1%), which passes the limit of 3% that was set beforehand, as do its trends."], "members": [{"member": "e⁻ + SiH2(OEt) → SiH(OEt)⁺ + H + 2 e⁻ (X = H)", "ωB97M-V": 10.48, "PBE0-D3(BJ)": 10.54, "r²SCAN-D4": 10.57, "B2GP-PLYP-D3(BJ)": 10.47, "CCSD(T)": 10.63}, {"member": "e⁻ + SiMe2(OEt) → SiMe(OEt)⁺ + CH3 + 2 e⁻ (X = Me)", "ωB97M-V": 9.91, "PBE0-D3(BJ)": 9.98, "r²SCAN-D4": 9.83, "B2GP-PLYP-D3(BJ)": 9.88, "CCSD(T)": 10.04}, {"member": "e⁻ + SiF2(OEt) → SiF(OEt)⁺ + F + 2 e⁻ (X = F)", "ωB97M-V": 13.69, "PBE0-D3(BJ)": 13.69, "r²SCAN-D4": 13.79, "B2GP-PLYP-D3(BJ)": 13.74, "CCSD(T)": 13.88}, {"member": "e⁻ + SiCl2(OEt) → SiCl(OEt)⁺ + Cl + 2 e⁻ (X = Cl)", "ωB97M-V": 11.58, "PBE0-D3(BJ)": 11.68, "r²SCAN-D4": 11.69, "B2GP-PLYP-D3(BJ)": 11.56, "CCSD(T)": 11.65}, {"member": "e⁻ + Si(NMe2)2(OEt) → Si(NMe2)(OEt)⁺ + NMe2 + 2 e⁻ (X = NMe2, dimethylamido)", "ωB97M-V": 9.75, "PBE0-D3(BJ)": 9.71, "r²SCAN-D4": 9.58, "B2GP-PLYP-D3(BJ)": 9.73}, {"member": "e⁻ + Si(OH)2(OEt) → Si(OH)(OEt)⁺ + OH + 2 e⁻ (X = OH, hydroxo)", "ωB97M-V": 11.91, "PBE0-D3(BJ)": 11.92, "r²SCAN-D4": 11.93, "B2GP-PLYP-D3(BJ)": 11.95, "CCSD(T)": 12.1}, {"member": "e⁻ + Si(OMe)2(OEt) → Si(OMe)(OEt)⁺ + OCH3 + 2 e⁻ (X = OMe, methoxo)", "ωB97M-V": 11.09, "PBE0-D3(BJ)": 11.05, "r²SCAN-D4": 11.02, "B2GP-PLYP-D3(BJ)": 11.17, "CCSD(T)": 11.33}], "agreement": {"margin": 0.05, "all methods": {"on_each_member's_sign": {"agree": 7, "disagree": 0}, "on_each_pair's_order": {"agree": 21, "disagree": 0}}, "PBE0-D3(BJ) against ωB97M-V": {"on_each_member's_sign": {"agree": 7, "disagree": 0}, "on_each_pair's_order": {"agree": 21, "disagree": 0}, "mean_difference": 0.0229, "mean_absolute_difference_as_percent_of_the_mean_size": 0.4, "mean_absolute_difference_in_changes_between_members_as_percent_of_their_mean_size": 4.1}, "r²SCAN-D4 against ωB97M-V": {"on_each_member's_sign": {"agree": 7, "disagree": 0}, "on_each_pair's_order": {"agree": 21, "disagree": 0}, "mean_difference": 0.0, "mean_absolute_difference_as_percent_of_the_mean_size": 0.8, "mean_absolute_difference_in_changes_between_members_as_percent_of_their_mean_size": 8.0}, "B2GP-PLYP-D3(BJ) against ωB97M-V": {"on_each_member's_sign": {"agree": 7, "disagree": 0}, "on_each_pair's_order": {"agree": 21, "disagree": 0}, "mean_difference": 0.0129, "mean_absolute_difference_as_percent_of_the_mean_size": 0.3, "mean_absolute_difference_in_changes_between_members_as_percent_of_their_mean_size": 3.1}, "CCSD(T) against ωB97M-V": {"on_each_member's_sign": {"agree": 6, "disagree": 0}, "on_each_pair's_order": {"agree": 15, "disagree": 0}, "mean_difference": 0.162, "mean_absolute_difference_as_percent_of_the_mean_size": 1.4, "mean_absolute_difference_in_changes_between_members_as_percent_of_their_mean_size": 4.5}}}, {"quantity": "the threshold at 0 K of dissociative attachment, with the electron on what remains, in eV", "methods_and_checks": ["A threshold is the least energy that an electron has to bring for the parts at rest, with no barrier or resonance calculated, and a negative one means that the step gives out energy. Single points in PySCF, in a triple-zeta basis with diffuse functions (quadruple zeta for CCSD(T)), on ωB97X-D3(BJ) structures, with a shared spin–orbit shift and, unless the value is vertical, zero-point energy. A member may never have been made. Each ion has the lowest form that any start reached. Other isomers weren't searched for, and may lie lower. Thresholds of attachment aren't checked against measurements."], "members": [{"member": "e⁻ + SiH2(OEt) → SiH(OEt)⁻ + H (X = H)", "ωB97M-V": 1.91, "PBE0-D3(BJ)": 1.89, "r²SCAN-D4": 1.96, "B2GP-PLYP-D3(BJ)": 2.01, "CCSD(T)": 1.94}, {"member": "e⁻ + SiMe2(OEt) → SiMe(OEt)⁻ + CH3 (X = Me)", "ωB97M-V": 2.09, "PBE0-D3(BJ)": 2.11, "r²SCAN-D4": 2.0, "B2GP-PLYP-D3(BJ)": 2.13, "CCSD(T)": 2.06}, {"member": "e⁻ + SiF2(OEt) → SiF(OEt)⁻ + F (X = F)", "ωB97M-V": 4.41, "PBE0-D3(BJ)": 4.38, "r²SCAN-D4": 4.58, "B2GP-PLYP-D3(BJ)": 4.57, "CCSD(T)": 4.54}, {"member": "e⁻ + SiCl2(OEt) → SiCl(OEt)⁻ + Cl (X = Cl)", "ωB97M-V": 2.24, "PBE0-D3(BJ)": 2.31, "r²SCAN-D4": 2.41, "B2GP-PLYP-D3(BJ)": 2.29, "CCSD(T)": 2.22}, {"member": "e⁻ + Si(OMe)2(OEt) → Si(OMe)(OEt)⁻ + OCH3 (X = OMe, methoxo)", "ωB97M-V": 2.92, "PBE0-D3(BJ)": 2.85, "r²SCAN-D4": 2.91, "B2GP-PLYP-D3(BJ)": 3.13, "CCSD(T)": 3.07}], "agreement": {"margin": 0.05, "all methods": {"on_each_member's_sign": {"agree": 5, "disagree": 0}, "on_each_pair's_order": {"agree": 9, "disagree": 0, "too_close_to_tell": 1}}, "PBE0-D3(BJ) against ωB97M-V": {"on_each_member's_sign": {"agree": 5, "disagree": 0}, "on_each_pair's_order": {"agree": 10, "disagree": 0}, "mean_difference": -0.006, "mean_absolute_difference_as_percent_of_the_mean_size": 1.5, "mean_absolute_difference_in_changes_between_members_as_percent_of_their_mean_size": 5.7}, "r²SCAN-D4 against ωB97M-V": {"on_each_member's_sign": {"agree": 5, "disagree": 0}, "on_each_pair's_order": {"agree": 9, "disagree": 0, "too_close_to_tell": 1}, "mean_difference": 0.058, "mean_absolute_difference_as_percent_of_the_mean_size": 3.6, "mean_absolute_difference_in_changes_between_members_as_percent_of_their_mean_size": 12.0}, "B2GP-PLYP-D3(BJ) against ωB97M-V": {"on_each_member's_sign": {"agree": 5, "disagree": 0}, "on_each_pair's_order": {"agree": 10, "disagree": 0}, "mean_difference": 0.112, "mean_absolute_difference_as_percent_of_the_mean_size": 4.1, "mean_absolute_difference_in_changes_between_members_as_percent_of_their_mean_size": 7.7}, "CCSD(T) against ωB97M-V": {"on_each_member's_sign": {"agree": 5, "disagree": 0}, "on_each_pair's_order": {"agree": 10, "disagree": 0}, "mean_difference": 0.052, "mean_absolute_difference_as_percent_of_the_mean_size": 2.7, "mean_absolute_difference_in_changes_between_members_as_percent_of_their_mean_size": 8.7}}}]}